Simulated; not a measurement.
{"material": "amorphous As₃₂Ge₁₉S₂₈Te₂₁", "family": "infrared chalcogenide glasses", "design": {"base": "As", "second": "S", "second_percent": 28, "third": "Ge", "third_percent": 19, "fourth": "Te", "fourth_percent": 21}, "nominal_atomic_percent": {"As": 32.0, "Ge": 19.0, "S": 28.0, "Te": 21.0}, "method": "One cell of this glass, which learned potentials quenched from the melt and DFT then relaxed. One cell's values scatter about the glass's. The melts were cooled under a load, which was chosen to bring six trial glasses near their measured densities. So fast a quench leaves more disorder than a real glass has, and the composition may really crystallise or unmix. VASP then calculated the cells in r²SCAN+rVV10 at one k-point, without spin. A cell counts as relaxed if no force is over 0.15 eV/Å. A learned potential proposes how the ions follow a strain or a field, and directions in which it slides are pinned. That can leave one cell's modulus a fifth too high. The moduli are Voigt's averages, an upper bound. Neighbours are counted within 0.4 Å of the sum of their covalent radii but not across four-membered rings, and their means are over the atoms. The mean bond length averages each kind of bond's median. The formation energy is from the elements' crystals and molecules, whose runs had their own cutoff and k-meshes, with no correction. The electrons' responses are plain r²SCAN's. The spectrum is of independent electrons on a finer mesh, with the empty bands raised by HSE06's shift. Tauc's line is fitted where α is 100,000 to 400,000 per cm. The index is at 1550 nm, from that spectrum alone. The index leaves out the defects' absorption, below the Tauc gap or under 0.25 eV in r²SCAN. A nearly gapless cell's index can be a fifth from the others'.", "check_against_measurements": {"summary": "Against measurements on chalcogenide films and glasses, this method's mean error, and its root-mean-square error in a change, were: density 3% low and 4% (32 cases, and 1 with no value); Young's modulus 14% low and 20% (32 cases); index 7% high and 11% (18 cases); dielectric constant κ 4% high and 24% (8 cases, and 2 with no value); Tauc gap 22% low and 29% (27 cases). Over amorphous materials of all sorts, they were 1% high and 2% for 50 bond lengths, and 1% high and 13% for 53 coordination numbers. Between like materials the Tauc gap did no better than predicting no change. There were too few cases to judge dielectric constant κ. No formation energy or thermal conductivity was compared.", "properties": {"density": {"bar": "met", "least_change_taken_as_resolved": "10%"}, "Young's modulus": {"bar": "missed, with an error in a change of 20%, against a bar of 13% and 44% for predicting no change", "least_change_taken_as_resolved": "22%"}, "refractive index": {"bar": "missed, with an error in a change of 11%, against a bar of 3.5% and 22% for predicting no change", "least_change_taken_as_resolved": "13%"}, "mean bond length": {"bar": "missed, with an error in a change of 2.7% among films, against a bar of 2% and 22% for predicting no change", "least_change_taken_as_resolved": "4%"}, "mean coordination number": {"bar": "missed, with an error in a change of 13% (15% among films), against a bar of 10% and 69% for predicting no change", "least_change_taken_as_resolved": "17%"}}, "failed": {"Tauc gap, between like materials": "an error in a change of 29%, against a bar of 9% and 24% for predicting no change"}}, "atoms_in_the_cell": {"As": 32, "Ge": 19, "S": 28, "Te": 21}, "density_g_per_cm3": 4.292, "youngs_modulus_gpa": 21.821, "mean_coordination": 2.74, "mean_bond_length_angstrom": 2.451, "formation_energy_ev_per_atom": -0.047, "static_dielectric_constant": 14.281, "refractive_index": 3.196, "tauc_gap_ev": 1.053, "bulk_modulus_gpa": 16.145, "shear_modulus_gpa": 8.559, "electronic_dielectric_constant": 9.182, "hse06_gap_between_levels_at_gamma_ev": 1.047, "failures": [], "structure_from_the_learned_potential": {"cubic_cell_side_angstrom": 14.222, "positions_angstrom": {"As": [[13.195, 10.133, 10.283], [2.272, 4.393, 11.061], [9.442, 2.285, 10.368], [1.099, 3.023, 9.324], [9.415, 2.097, 13.923], [3.737, 7.821, 7.273], [12.423, 8.572, 6.132], [12.78, 3.799, 5.042], [3.689, 1.163, 10.424], [5.935, 10.661, 9.583], [10.074, 10.206, 14.008], [2.92, 0.237, 12.626], [8.303, 9.735, 6.792], [1.235, 14.221, 8.054], [9.321, 11.401, 9.732], [11.501, 5.789, 4.158], [3.818, 5.375, 7.6], [7.532, 11.759, 8.009], [7.903, 1.172, 1.491], [2.732, 4.246, 5.616], [3.258, 6.113, 4.056], [0.437, 5.225, 5.763], [7.737, 12.945, 0.899], [9.642, 9.098, 8.802], [2.62, 4.819, 1.989], [11.949, 8.104, 11.046], [12.969, 3.864, 9.491], [1.058, 7.197, 4.379], [4.266, 13.349, 3.111], [4.417, 3.184, 11.668], [1.438, 8.298, 6.588], [8.804, 1.138, 8.248]], "Ge": [[2.406, 12.214, 6.245], [0.295, 1.487, 11.14], [9.441, 5.652, 13.071], [12.628, 0.425, 1.585], [7.501, 8.168, 0.627], [6.501, 1.768, 8.807], [5.318, 13.354, 0.825], [11.622, 8.305, 13.467], [7.526, 12.399, 3.285], [4.562, 11.025, 3.889], [13.686, 12.27, 13.428], [10.032, 11.092, 5.651], [6.636, 3.664, 6.07], [4.643, 8.037, 1.335], [13.871, 3.297, 2.886], [9.069, 2.732, 4.052], [11.847, 9.974, 8.184], [12.439, 4.472, 11.939], [0.296, 0.036, 4.541]], "S": [[3.023, 0.085, 6.665], [6.802, 3.394, 3.917], [0.28, 13.911, 0.607], [6.684, 10.37, 3.717], [1.112, 13.572, 11.519], [6.517, 8.478, 9.292], [6.126, 13.937, 4.167], [5.851, 5.673, 6.58], [4.199, 10.942, 6.12], [12.364, 2.616, 1.358], [8.156, 4.001, 13.889], [10.92, 13.627, 0.661], [9.666, 4.872, 3.317], [10.331, 5.369, 11.091], [6.419, 6.901, 2.124], [5.786, 9.53, 0.122], [1.164, 11.903, 8.038], [13.919, 0.76, 6.572], [11.063, 6.36, 0.237], [11.456, 9.792, 4.497], [9.187, 9.19, 1.631], [9.451, 12.778, 4.284], [8.016, 7.378, 12.814], [5.383, 2.034, 6.891], [5.606, 0.087, 9.966], [0.388, 5.176, 1.897], [12.459, 14.092, 3.741], [1.116, 12.157, 4.422]], "Te": [[1.708, 1.697, 3.106], [2.77, 8.581, 9.609], [11.542, 12.381, 7.285], [0.262, 6.39, 8.146], [2.938, 9.381, 2.754], [1.149, 10.215, 13.461], [1.063, 3.132, 13.066], [6.425, 3.985, 10.166], [3.065, 6.513, 14.182], [7.5, 11.177, 11.619], [8.52, 0.533, 11.992], [4.183, 12.183, 12.993], [4.977, 7.647, 10.95], [5.484, 1.715, 0.516], [14.053, 6.656, 11.532], [10.628, 6.67, 6.533], [11.977, 11.326, 1.244], [11.811, 12.093, 11.432], [12.091, 1.386, 9.975], [9.123, 3.456, 6.994], [13.681, 8.721, 0.85]]}}, "structure_relaxed_by_dft": {"cubic_cell_side_angstrom": 14.17, "positions_angstrom": {"As": [[13.223, 10.033, 10.378], [2.257, 4.361, 11.173], [9.494, 2.368, 9.91], [0.954, 2.823, 9.655], [9.464, 1.972, 13.797], [3.791, 7.924, 6.933], [12.52, 8.589, 6.301], [12.638, 3.745, 5.01], [3.612, 1.301, 10.423], [5.859, 10.561, 9.609], [10.088, 10.106, 14.054], [2.925, 0.245, 12.595], [8.311, 9.618, 6.856], [1.026, 0.08, 8.159], [9.267, 11.419, 9.791], [11.458, 5.83, 4.218], [3.812, 5.467, 7.479], [7.486, 11.663, 8.036], [7.849, 0.959, 1.278], [2.539, 4.244, 5.657], [3.062, 6.125, 4.092], [0.263, 5.214, 5.956], [7.72, 12.669, 0.785], [9.605, 9.087, 8.926], [2.551, 4.85, 1.986], [12.004, 7.95, 11.08], [13.059, 4.17, 9.417], [0.795, 7.068, 4.356], [4.294, 13.251, 3.021], [4.483, 3.286, 11.64], [1.431, 8.461, 6.294], [8.608, 1.084, 7.973]], "Ge": [[2.392, 12.286, 6.361], [13.91, 1.586, 11.561], [9.455, 5.536, 13.178], [12.533, 0.42, 1.543], [7.52, 8.064, 0.731], [6.359, 1.8, 8.602], [5.279, 13.014, 0.702], [11.617, 8.207, 13.497], [7.551, 12.239, 3.21], [4.567, 11.02, 4.009], [13.935, 12.337, 13.225], [10.012, 10.983, 5.667], [6.526, 3.63, 5.763], [4.653, 8.025, 1.439], [13.777, 3.306, 2.862], [9.058, 2.829, 3.754], [11.816, 9.958, 8.301], [12.494, 4.335, 11.906], [0.326, 0.081, 4.511]], "S": [[2.892, 0.221, 6.888], [6.731, 3.303, 3.602], [0.308, 13.906, 0.651], [6.663, 10.269, 3.823], [1.085, 13.553, 11.536], [6.318, 8.306, 9.392], [6.196, 13.873, 3.997], [5.754, 5.669, 6.255], [4.269, 11.119, 6.257], [12.303, 2.616, 1.296], [8.156, 3.857, 13.914], [10.853, 13.536, 0.625], [9.434, 5.143, 3.593], [10.383, 5.189, 11.205], [6.396, 6.825, 2.224], [5.827, 9.429, 0.141], [1.086, 11.884, 8.093], [13.769, 0.78, 6.515], [11.076, 6.261, 0.371], [11.503, 9.678, 4.595], [9.207, 9.086, 1.745], [9.492, 12.62, 4.209], [8.001, 7.235, 12.869], [5.24, 2.055, 6.663], [5.472, 0.161, 9.843], [0.314, 5.184, 1.842], [12.43, 14.061, 3.717], [1.216, 12.172, 4.451]], "Te": [[1.719, 1.752, 3.078], [2.661, 8.715, 9.239], [11.449, 12.331, 7.339], [0.576, 6.806, 8.324], [2.959, 9.301, 2.939], [1.425, 10.279, 13.58], [1.536, 2.912, 13.24], [6.36, 4.024, 9.936], [3.033, 6.582, 0.025], [7.411, 11.124, 11.627], [8.851, 0.555, 11.648], [4.073, 11.941, 12.791], [4.605, 7.578, 10.904], [5.423, 1.423, 0.282], [14.153, 6.592, 11.686], [10.866, 6.592, 6.719], [12.057, 11.216, 1.217], [11.891, 12.07, 11.457], [11.891, 1.873, 8.878], [9.011, 3.327, 6.625], [13.683, 8.678, 0.863]]}}, "run_times": ["melt and quench on a learned NEP in LAMMPS, and an anneal on PET-MAD-S 1.6, 6 runs (100 atoms): 968 to 1,275 s each on 4 vCPUs (AMD EPYC).", "r²SCAN+rVV10 relaxation in VASP, 6 runs (100 atoms): 389 to 1,503 s each on 16 vCPUs (AMD EPYC).", "r²SCAN response to a field in VASP, 3 runs (100 atoms): 2,309 to 3,172 s each on 16 vCPUs (AMD EPYC).", "r²SCAN+rVV10 force constants in VASP, 3 runs (100 atoms): 605 to 731 s each on 16 vCPUs (AMD EPYC).", "r²SCAN+rVV10 elastic constants in VASP, 6 runs (100 atoms): 812 to 1,307 s each on 16 vCPUs (AMD EPYC).", "HSE06 levels in VASP, 4 runs (100 atoms): 148 to 1,420 s each on 16 vCPUs (AMD EPYC).", "r²SCAN optical spectrum in VASP, 4 runs (100 atoms): 679 to 999 s each on 16 vCPUs (AMD EPYC).", "r²SCAN response to a field in VASP, with no result: 104 s on 16 vCPUs (AMD EPYC)."]}